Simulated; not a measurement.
{"property": "binding of a point defect to a dislocation", "host": "Si", "host_structure": "diamond-cubic", "dislocation": "Frank partial of vacancy type", "burgers_vector": "1/3⟨111⟩, 3.14 Å long", "line": "⟨110⟩", "fault_plane": "{111}", "form": "5/7 ring, with every atom fourfold (rings as seen along the line), which in r²SCAN lies 0.07 eV/Å above the lowest form found", "defect": "interstitial H", "series": ["Interstitials at the Frank partial of vacancy type in Si, by defect", "Interstitial H at the dislocations of Si, by dislocation", "Interstitial H at the Frank partial of vacancy type in diamond-cubic elements, by host"], "definition": "The defect's energy in the perfect crystal less that at its best place found at the core, each over the same cell without it, so that a positive value means attraction. The defect is defined by the atoms added and removed, and may take any shape. The main value has the Fermi level at the middle of each method's own gap, and on each side the charge that HSE06 makes stable there, among those found. The cores' own bands keep their filling.", "cell": "A periodic cell of 616 atoms, 15.4 Å long along the line, has two straight dislocations of opposite sign, joined by a ribbon of intrinsic stacking fault. Each lies 16 Å from the nearest other, and the cell was strained to cancel its mean stress, except along the line. One dislocation takes the defect.", "method": "Plane-wave PAW DFT in our DFT code, at 0 K, with no vibrations or spin–orbit coupling. Every run has a cutoff of 330 eV (the middle of its fade, and below the program's default for many elements) and Gaussian smearing of 0.01 eV. r²SCAN relaxed the structures, at its own lattice. The values in HSE06 and a dielectric-dependent r²SCAN hybrid (8.5% exact exchange, which is 1/ε∞ in r²SCAN) are single points on those. Each supercell's energy follows our DFT code's search for lower electronic states, magnetic ones included. The reference is a perfect supercell of 576 atoms with the same length along the line. Forces are under 0.02 eV/Å, at the k-point (¼, ¼, ¼). Charged cells have Kumagai and Oba's correction, with r²SCAN's static permittivity (a mean of 11.7), and the two cells are aligned by the potential at the atoms farthest from the cores. A charge counts only where our own test finds its carriers bound to the defect, and not spread through the cell or along a core. A carrier that only a hybrid's own relaxation would trap is missed.", "search": "At the core the learned potential PET-MAD made 96 relaxations, from unlike hollows and other places and from random leaps. At each charge of the main search another learned potential relaxed 76 starts. DFT relaxed 15 structures: the lowest of those, and at other charges its own lowest. The perfect crystal was searched likewise, with 10 in DFT.", "known_errors": "This kind of calculation missed its small check against measurements. In Si, r²SCAN binds neutral O 44% and neutral B 90% more strongly than measured, and neutral Au 53% more weakly, though measurements average over sites. A weaker check of sites, mostly against images of nitride alloys, passed with 9 of 10: in eight cases in GaN, AlN and diamond (four from one experiment) r²SCAN puts the solute on the observed side of the core, as its size alone would, and in GaN it picks the dislocation that gathers more Al, but not the one that gathers more Mg. Binding energies in other hosts, and the charge levels, are unchecked. In 15 repeats, a cell with 1.8 times the atoms changed r²SCAN's binding by 0.025 eV (3%) on average, and by up to 0.08 eV (20%) for a charged dopant in GaAs. In 5, a longer line changed it by 0.016 eV (1%) on average. In 29 random cases, two searches from different seeds, one twice as wide and neither with exchanges of atoms, gave main values within 0.05 eV in 25. For a vacancy and an interstitial in SiC they differed by 0.6 and 0.7 eV (19 and 66%). In 6 cases the energy at some charge differed by over 0.1 eV, so the other charges and the levels are less sure. On 67 bindings in 14 semiconductors, r²SCAN in VASP differed by 0.024 eV (2%) on average, and at most by 0.18 eV (43%), for Cu in InP. That leaves out five in which VASP ended in another spin state, and those in which it gave no value. In 58 tests of r²SCAN, PBEsol and RPBE on small cells, these settings gave forces within 0.5% of those at 600 eV with the default cores.", "charge": {"at_the_core": 0, "in_the_perfect_crystal": 1}, "binding_energy_eV": {"r²SCAN": 0.82, "HSE06": 0.72, "dielectric-dependent r²SCAN hybrid": 0.84}, "agreement": "All find attraction. They span 0.12 eV, or 15% of their mean size.", "by_charge": {"+1": {"r²SCAN at the core": "2 Si at 1.71–1.73 Å, 0.0 μB", "r²SCAN in the perfect crystal": "2 Si at 1.59 Å, 0.0 μB", "binding_eV": {"r²SCAN": 0.73, "HSE06": 0.7}}, "0": {"r²SCAN at the core": "1 Si at 1.50 Å, 1.0 μB", "r²SCAN in the perfect crystal": "2 Si at 1.62 Å, 1.0 μB", "binding_eV": {"r²SCAN": 1.04, "HSE06": 1.1}}, "−1": {"r²SCAN at the core": "1 Si at 1.50 Å, 0.0 μB", "r²SCAN in the perfect crystal": "1 Si at 1.70 Å, 0.0 μB", "binding_eV": {"r²SCAN": 1.09, "HSE06": 1.08}}, "−3": {"r²SCAN at the core": "leaves electrons in a band", "r²SCAN in the perfect crystal": "leaves electrons in a band"}}, "charge_levels": {"about": "Transitions between the charges that count, in eV above the perfect crystal's valence edge, so with no shallow, hydrogen-like ones. HSE06 has only the charges that r²SCAN makes stable, or nearly so, in or near its gap, at the core or in the crystal. The core's are given only within the window in which the clean core stays neutral, as judged by the clean array's bands and by opening a bond to trap two carriers.", "r²SCAN": {"crystal's_gap": 0.77, "in_the_perfect_crystal": {"+1/−1": 0.56}, "window": [0.15, 0.54], "at_the_core": {"+1/0": 0.3, "0/−1": 0.46}, "binding_eV_with_the_Fermi_level_at_the_window's_ends": [0.73, 1.05]}, "HSE06": {"crystal's_gap": 1.15, "in_the_perfect_crystal": {"+1/−1": 0.81}, "window": [0.17, 0.92], "at_the_core": {"+1/0": 0.55, "0/−1": 0.69}, "binding_eV_with_the_Fermi_level_at_the_window's_ends": [0.7, 1.08]}}, "by_place": {"about": "r²SCAN's binding at each unlike place that it relaxed, with the charge +1 there and in the perfect crystal. It leaves out 1 where the defect didn't hold that charge or the other dislocation changed, which may be lower.", "columns": ["x from the core's middle (Å)", "y", "the clean site's volume (% over the crystal's)", "nearest atoms", "binding (eV)"], "rows": [[2.5, 1.4, 5.3, "2 Si at 1.71–1.73 Å", 0.73], [-0.2, 0.8, -2.3, "2 Si at 1.65–1.69 Å", 0.57], [2.1, -0.2, 2.4, "2 Si at 1.65–1.68 Å", 0.56], [1.6, -2.1, 3.3, "2 Si at 1.68–1.70 Å", 0.52]]}, "structures_in_r²SCAN": {"about": "Of the main states. Atoms are given in Å from the guest, with z along the line, and at the core y normal to {111}. The crystal's nearest neighbours are 2.36 Å apart. An interstitial's clean site is the six nearest atoms of the clean cell. A Löwdin charge depends on its basis, and suits only a comparison of the two places.", "clean_core": {"period_ang": 3.85, "in_7.70_ang_of_line": {"rings_of_3_4_5_or_7_atoms": {"5": 4, "7": 6}, "atoms_without_their_four_usual_neighbours": {}}, "shortest_and_longest_bonds_ang": {"Si–Si": [2.26, 2.56]}, "least_and_greatest_bond_angle_deg": [85, 134]}, "at_the_core": {"ang_from_the_core's_middle": 2.5, "side": "away from the extra half-plane (stretched)", "clean_site's_Voronoi_volume_percent_over_the_crystal's": 3.1, "electron's_potential_energy_at_the_clean_site_over_the_far_atoms'_eV": -0.2, "nearest_atoms": "1 Si at 1.50 Å", "host_atoms_that_moved_over_0.3_bonds": 2, "Lowdin_charge_e": -0.08, "moment_added_to_the_cell_muB": 1.0, "guest's_Hirshfeld_moment_muB": 0.02, "atoms": ["H 0.00 0.00 0.00", "Si 0.46 -1.43 -0.08", "Si 2.07 1.72 -0.74", "Si -1.60 -2.59 0.02", "Si 1.74 -1.96 1.81", "Si 1.69 -1.86 -2.05", "Si -1.41 2.38 -1.71", "Si -1.27 2.11 2.34", "Si -2.84 0.46 -1.81", "Si 2.03 2.46 1.53", "Si 0.78 1.33 3.24", "Si -2.91 0.41 2.07", "Si 0.78 2.64 -2.36", "Si -2.69 -1.86 -1.90", "Si -2.72 -1.90 1.96", "Si -1.82 3.38 0.35", "Si 0.58 -1.14 3.68", "Si -4.08 0.88 0.12", "Si 0.55 -1.11 -4.00"]}, "in_the_perfect_crystal": {"nearest_atoms": "2 Si at 1.59 Å", "host_atoms_that_moved_over_0.3_bonds": 0, "Lowdin_charge_e": -0.11, "moment_added_to_the_cell_muB": 0.0, "charge_correction_eV": 0.07, "atoms": ["H 0.00 0.00 0.00", "Si 0.00 -1.59 0.00", "Si 0.00 1.59 0.00", "Si -1.15 2.03 1.98", "Si 1.15 -2.03 1.98", "Si -2.29 -2.03 0.00", "Si 2.29 2.03 0.00", "Si -1.15 2.02 -1.99", "Si 1.15 -2.02 -1.99", "Si 0.01 1.18 3.85", "Si -0.01 -1.18 3.85", "Si -3.35 1.18 1.92", "Si -3.34 -1.18 1.94", "Si 3.35 -1.18 1.92", "Si 3.34 1.18 1.94", "Si -3.35 1.18 -1.92", "Si -3.34 -1.18 -1.94", "Si 3.35 -1.18 -1.92", "Si 3.34 1.18 -1.94", "Si -0.01 -1.18 -3.86", "Si 0.01 1.18 -3.86"]}}, "run_times": ["r²SCAN relaxation of the host alone in the dipole's cell, with a search for lower electronic states, in our DFT code (616 atoms): 462 s on 32 vCPUs (AMD EPYC).", "a search of a defect's sites and shapes, with the learned potential PET-MAD, 2 runs (576 to 616 atoms): 348 to 396 s each on 16 vCPUs (AMD EPYC, Intel Xeon).", "r²SCAN relaxation of the defect in the dipole's cell, with a search for lower electronic states, in our DFT code, 15 runs (617 atoms): 30 to 151 s each on one H100.", "relaxations with a learned potential, and not DFT, 10 runs (577 to 617 atoms): 9 to 30 s each on one shared H100.", "r²SCAN relaxation of the host after the guest has left, in the dipole's cell, with a search for lower electronic states, in our DFT code, 4 runs (616 atoms): 28 to 41 s each on one H100.", "HSE06 single point of the defect in the dipole's cell, with a search for lower electronic states, in our DFT code, 4 runs (617 atoms): 53 to 56 s each on one H100.", "HSE06 single point of the host alone in the dipole's cell, with a search for lower electronic states, in our DFT code (616 atoms): 51 s on one H200.", "r²SCAN relaxation of carriers that the clean core traps, in the dipole's cell, with a search for lower electronic states, in our DFT code, 2 runs (616 atoms): 401 to 707 s each on 32 vCPUs (AMD EPYC).", "dielectric-dependent r²SCAN hybrid single point of the defect in the dipole's cell, with a search for lower electronic states, in our DFT code (617 atoms): 69 s on one H100.", "dielectric-dependent r²SCAN hybrid single point of the host alone in the dipole's cell, with a search for lower electronic states, in our DFT code (616 atoms): 67 s on one H200.", "r²SCAN relaxation of the host alone in the perfect supercell, with a search for lower electronic states, in our DFT code (576 atoms): 321 s on 32 vCPUs (AMD EPYC).", "r²SCAN relaxation of the defect in the perfect supercell, with a search for lower electronic states, in our DFT code, 9 runs (577 atoms): 432 to 1,337 s each on 32 vCPUs (AMD EPYC, Intel Xeon).", "r²SCAN relaxation of the defect in the perfect supercell, with a search for lower electronic states, in our DFT code (577 atoms): 61 s on one H100.", "HSE06 single point of the defect in the perfect supercell, with a search for lower electronic states, in our DFT code (577 atoms): 58 s on one H200.", "HSE06 single point of the host alone in the perfect supercell, with a search for lower electronic states, in our DFT code (576 atoms): 47 s on one H100.", "HSE06 single point of the defect in the perfect supercell, with a search for lower electronic states, in our DFT code, 2 runs (577 atoms): 48 to 57 s each on one H100.", "dielectric-dependent r²SCAN hybrid single point of the defect in the perfect supercell, with a search for lower electronic states, in our DFT code (577 atoms): 59 s on one H200.", "dielectric-dependent r²SCAN hybrid single point of the host alone in the perfect supercell, with a search for lower electronic states, in our DFT code (576 atoms): 56 s on one H200."]}